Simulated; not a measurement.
{"formula": "TlSrSCl", "space_group": "R3m", "property": "one free layer's structure and bands, and the energy to peel it off the crystal", "method": {"name": "r²SCAN+rVV10", "program": "dft", "known_error": "In our tests its exfoliation energies lay within the wide scatter of measurements for three crystals and 35% under the one measurement for a fourth, the gaps of 11 monolayers were on average a fifth narrower than tunnelling spectra give on a substrate (which itself narrows them), and the ionisation energies of three dichalcogenides were within 0.15 eV of the usual values on a substrate, so that with the narrow gaps their affinities came out 0.4 to 0.6 eV too large, while wide-gap BN's ionisation energy was 1.5 eV too small."}, "notes": ["A layer's two faces differ, and the crystal's layers all point one way, so the free layer's energy includes that of the field across it, which the crystal lacks.", "Here k is in the reciprocal vectors of the layer's cell.", "The layer is polar, so its ionisation energies and affinities are for its lower face and then its upper one, by the heights in its structure.", "The layer's values leave out spin–orbit coupling, which can narrow a gap by up to about 1 eV, and move its edges, where they have Tl states.", "The layer was relaxed with about 14 Å of vacuum between its images, keeping its symmetry, and wasn't tested for distortions or unstable vibrations. Its cell is converged to about 0.3% by its stress, with any steps made between relaxations in fixed cells.", "The space group and the ground state are the bulk crystal's, as are the sizes of the errors in the later notes, though their warnings about the method hold for the layer too.", "The remaining notes are on the crystal's structure and ground state.", "Without spin–orbit coupling, the gap in r²SCAN+rVV10 of a halide of Tl or Pb is typically about 10% too narrow.", "With spin–orbit coupling a gap in r²SCAN+rVV10 is usually too narrow, so it needn't be nearer the real one than the gap without."], "caution": "Some of these results are doubtful; see the notes after them.", "structure": {"free_layer": {"layer_group_in_its_standard_setting": "p3m1", "cell": {"a": 4.239, "b": 4.239, "gamma": 120.0}, "columns": ["element", "x", "y", "height_Å"], "atoms": [["Tl", 0.0, 0.0, 2.442], ["Sr", 0.3333, 0.6667, -0.954], ["S", 0.6667, 0.3333, 0.768], ["Cl", 0.0, 0.0, -2.442]], "relaxed_in": "r²SCAN+rVV10"}, "bulk_crystal": {"cell": {"a": 4.251, "c": 23.208}, "sites": [["Tl", "3a", 0, 0, 0], ["Sr", "3a", 0, 0, 0.1876], ["S", "3a", 0, 0, 0.5901], ["Cl", "3a", 0, 0, 0.7847]], "relaxed_in": "r²SCAN+rVV10", "starting_structure": "a calculated one from the Alexandria database"}}, "values": {"exfoliation_energy_meV_per_Å2": 19.4, "exfoliation_energy_meV_per_atom": 76, "exfoliation_energy_without_relaxing_the_layer_meV_per_Å2": 24.3, "exfoliation_energy_from_a_better_stacking_meV_per_Å2": 19.9, "layer_band_gap_eV": 3.29, "layer_gap_is_direct": null, "layer_least_direct_gap_eV": 3.32, "layer_least_direct_gap_at": "Γ", "layer_ionisation_energy_eV": [7.03, 5.28], "layer_electron_affinity_eV": [3.75, 1.99], "layer_step_in_vacuum_level_eV": 1.75, "layer_magnetic_order": "none", "layer_thickness_between_outermost_nuclei_Å": 4.88, "layer_strain_when_freed_percent": -0.3, "layer_spacing_in_the_crystal_Å": 7.74, "shortest_contact_between_layers_Å": 3.68}, "ground_state": {"method": "r²SCAN+rVV10", "program": "dft", "energy_above_hull_meV_per_atom": 38, "magnetic_order": "none"}, "notes_on_the_results": {"notes": ["By an estimate from runs of rigid layers, the crystal would gain 0.4 meV/Å² by sliding its layers to another stacking.", "The layer's gap comes out indirect, with its valence top at a point near k = (0.09, 0.07) and its conduction bottom at Γ, but by under 0.1 eV, too little for the method to settle.", "The layer's gap in HSE06 isn't given, since that is set up only for a layer with a gap of its own whose two faces' vacuum levels differ by under 0.5 eV.", "In the DFT code's r²SCAN+rVV10, with no dipole correction, the layer's gap is 3.19 eV with spin–orbit coupling and 3.33 eV without. Without the dipole correction, the field of the layer's images can move both these results, so neither can be set against the 3.29 eV that it has with that correction.", "The gap with spin–orbit coupling isn't given as a value, since its run lacks a dipole correction.", "The shortest contact between the crystal's layers is Tl–Cl, which may be partly a chemical bond, unlike those in the van der Waals crystals of our tests."]}, "run_times": {"this_property": ["r²SCAN+rVV10 single point, 8 runs (4 atoms): from 6 s (25 k-points, cell with vacuum) to 16 s (144 k-points) on 4 vCPUs (Intel Xeon), summing to 91 s.", "r²SCAN+rVV10 relaxation in a fixed cell, 3 runs (4 atoms, 36 k-points, cell with vacuum, 5 steps): 10 to 13 s each on 4 vCPUs, summing to 33 s.", "r²SCAN+rVV10 single point with band energies, 4 runs (4 atoms, 36 k-points, cell with vacuum): from 11 s (bands at 31 k-points) to 17 s (bands at 51 k-points) on 4 vCPUs (Intel Xeon), summing to 56 s.", "r²SCAN+rVV10+SOC single point with band energies (4 atoms, 25 k-points, bands at 10 k-points, cell with vacuum): 31 s on 4 vCPUs (Intel Xeon).", "r²SCAN+rVV10+SOC single point with band energies (4 atoms, 25 k-points, with a search for the band edges over many further k-points, cell with vacuum): 8 s on 16 vCPUs (Intel Xeon).", "Together these used 16 vCPU-minutes."]}}